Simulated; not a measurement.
{"formula": "YSc2InO", "space_group": "P4/mmm", "property": "surface energy and work function", "of": {"face": "(0 0 1)", "terminations": ["YIn, with Sc2O at 2.36 Å beneath it as cut", "Sc2O, with YIn at 2.36 Å beneath it as cut"]}, "method": {"name": "r²SCAN on a slab", "program": "dft", "known_error": "In our r²SCAN tests, work functions were 0.2 eV too low on average and up to 0.7 (37 faces of 16 crystals), and five elements' mean surface energies within 21% of measurement; compounds' are untested."}, "notes": ["The surface stress is rough: in our test on one face of a metal, it went from 0.8 to 1.9 N/m with the mesh and the thickness.", "The cut breaks 19.9 Sc–In (3.25 Å), 19.9 Y–Sc (3.25 Å) and 5.0 Y–O (2.36 Å) bonds per nm², for the two new faces together.", "The slab's two sides differ, so its energy and stress are their means, and any pair of numbers is in the order of the terminations.", "The slab is bare and stoichiometric. A learned potential (PET-OMat) chose its cut and starting positions, from which r²SCAN relaxed it, with its middle held. A reconstruction may have been missed, and no other thickness was tried."], "structure": {"cell": {"a": 4.484, "c": 4.714}, "sites": [["Y", "1a", 0, 0, 0], ["Sc", "2e", 0, 0.5, 0.5], ["In", "1c", 0.5, 0.5, 0], ["O", "1b", 0, 0, 0.5]], "relaxed_in": "r²SCAN", "starting_structure": "a calculated one from the Alexandria database", "slab": {"atoms": 15, "thickness_A": 14.1, "surface_cell": {"a": 4.48, "b": 4.48, "gamma": 90.0}}}, "values": {"mean_surface_energy_J_per_m2": 1.01, "work_function_eV": [2.99, 3.13], "mean_tensile_surface_stress_averaged_over_directions_N_per_m": 2.1, "outer_atoms_move_out_from_slab_middle_A": [{"Y": 0.09, "In": -0.23}, {"Sc": 0.02, "O": 0.07}]}, "ground_state": {"method": "r²SCAN", "program": "dft", "energy_above_hull_meV_per_atom": 35, "magnetic_order": "none"}, "run_times": {"this_property": ["The learned potential PET-OMat, first guess at the structure, which DFT may not use (5 atoms): 11 s on 4 vCPUs (AMD EPYC).", "The learned potential PET-OMat, screening and relaxations of candidate slabs, 3 runs (at most 112 atoms): from 36 s (1 face) to 3.2 min (12 faces) on 16 vCPUs (AMD EPYC), summing to 4.5 min.", "r²SCAN relaxation in a fixed cell, 5 runs (cell with vacuum): from 34 s (15 atoms, 81 k-points, 4 steps) to 3.8 min (50 atoms, 30 k-points, 6 steps) on 16 vCPUs (Intel Xeon), summing to 8.8 min.", "r²SCAN single point, 4 runs: from 21 s (5 atoms, 2,366 k-points) to 78 s (15 atoms, 169 k-points, cell with vacuum) on 4 vCPUs (Intel Xeon), summing to 2.7 min.", "r²SCAN single point, 5 runs: from 38 s (15 atoms, 156 k-points, cell with vacuum) to 5.2 min (50 atoms, 63 k-points, cell with vacuum) on 16 vCPUs (Intel Xeon), summing to 10 min.", "Together these used 6.5 vCPU-hours.", "These runs were for 5 cuts of its faces together."]}}